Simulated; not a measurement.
{"formula": "Ba3CaB24", "space_group": "P4/mmm", "property": "electric field gradients and quadrupole couplings", "method": {"name": "r²SCAN", "program": "dft", "known_error": "In our tests on 74 crystals, 83 quadrupole couplings of various elements lay typically 10% from the measured ones, and within 25% four times in five, though small ones can be far off."}, "notes": ["The gradients are for atoms at rest. Vzz is the tensor's principal value of largest size. A coupling is the size of eQVzz/h, for the isotope's tabulated quadrupole moment Q (Stone, IAEA, INDC(NDS)-0833, 2021). A site's number counts its element's sites in the structure's order."], "caution": "Some of these results are doubtful; see the notes after them.", "structure": {"cell": {"a": 4.236, "c": 16.946}, "sites": [["Ba", "1a", 0, 0, 0], ["Ba", "2g", 0, 0, 0.2523], ["Ca", "1b", 0, 0, 0.5], ["B", "2h", 0.5, 0.5, 0.0519], ["B", "2h", 0.5, 0.5, 0.2001], ["B", "2h", 0.5, 0.5, 0.304], ["B", "2h", 0.5, 0.5, 0.4507], ["B", "8t", 0.2042, 0.5, 0.3784], ["B", "8t", 0.2051, 0.5, 0.126]], "relaxed_in": "r²SCAN", "starting_structure": "a guess, made by putting other elements into another crystal's structure, and relaxing or resizing it with learned potentials"}, "values": {"sites": {"Ba1": {"Vzz_1e21_V_per_m2": -0.21, "asymmetry": 0.0, "isotope": "137Ba", "quadrupole_coupling_size_MHz": 1.21, "highest_NQR_line_MHz": 0.605}, "Ba2": {"Vzz_1e21_V_per_m2": -0.02}, "Ca": {"Vzz_1e21_V_per_m2": -0.06, "asymmetry": 0.0, "isotope": "43Ca", "quadrupole_coupling_size_MHz": 0.062, "highest_NQR_line_MHz": 0.013}, "B1": {"Vzz_1e21_V_per_m2": -0.87, "asymmetry": 0.0, "Vzz_axis": "along c (towards a neighbouring B)", "isotope": "11B", "quadrupole_coupling_size_MHz": 0.849, "highest_NQR_line_MHz": 0.424}, "B2": {"Vzz_1e21_V_per_m2": -0.88, "asymmetry": 0.0, "Vzz_axis": "along c (towards a neighbouring B)", "isotope": "11B", "quadrupole_coupling_size_MHz": 0.861, "highest_NQR_line_MHz": 0.43}, "B3": {"Vzz_1e21_V_per_m2": -0.87, "asymmetry": 0.0, "Vzz_axis": "along c (towards a neighbouring B)", "isotope": "11B", "quadrupole_coupling_size_MHz": 0.858, "highest_NQR_line_MHz": 0.429}, "B4": {"Vzz_1e21_V_per_m2": -1.33, "asymmetry": 0.0, "Vzz_axis": "along c (towards a neighbouring B)", "isotope": "11B", "quadrupole_coupling_size_MHz": 1.31, "highest_NQR_line_MHz": 0.655}, "B5": {"Vzz_1e21_V_per_m2": -1.03, "asymmetry": 0.07, "Vzz_axis": "at right angles to c (towards a neighbouring B)", "isotope": "11B", "quadrupole_coupling_size_MHz": 1.01, "highest_NQR_line_MHz": 0.507}, "B6": {"Vzz_1e21_V_per_m2": -0.96, "asymmetry": 0.05, "Vzz_axis": "at right angles to c (towards a neighbouring B)", "isotope": "11B", "quadrupole_coupling_size_MHz": 0.944, "highest_NQR_line_MHz": 0.472}}}, "ground_state": {"method": "r²SCAN", "program": "dft", "energy_above_hull_meV_per_atom": 4, "magnetic_order": "none"}, "notes_on_the_results": {"notes": ["By Löwdin's projections, B4's p orbital along the axis of Vzz holds 0.94 electrons, and the two across it 0.78 each on average; B5's p orbital along the axis of Vzz holds 0.91 electrons, and the two across it 0.77 each on average; B6's p orbital along the axis of Vzz holds 0.90 electrons, and the two across it 0.77 each on average. These counts move charge from anions to cations, so they compare only between sites with like neighbours, and to about 0.03 electron. In our tests an imbalance of under 0.2 electron followed the gradient poorly.", "At Ba1, Ba2 and Ca, a coarser mesh of k-points may change the gradient by up to a quarter, or by 0.04 × 10²¹ V/m² where it is small.", "At Ba2 the asymmetry comes out as 0.00, and 137Ba's coupling and highest NQR line as 0.142 and 0.071 MHz. Only Vzz is given as a value, and it shows only that the gradient is near zero, since in a metal so small a one may be mostly the k-mesh's noise.", "The remaining notes are on the crystal's structure and ground state.", "The ground state's bands, in r²SCAN, touch or overlap only slightly, and that functional can close a real gap."]}, "run_times": {"this_property": ["r²SCAN single point with electric field gradients, 2 runs (28 atoms): 3 s (196 k-points) and 6 s (324 k-points) on 16 vCPUs (AMD EPYC).", "r²SCAN single point (28 atoms, 288 k-points): 14 s on 16 vCPUs (AMD EPYC).", "Together these used 6.1 vCPU-minutes."]}}